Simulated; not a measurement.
{"material": "amorphous SiO₂/largely crystalline HfO₂ with an oxide layer of 75% Ca and 25% Zr", "family": "dipole layers between amorphous silica and largely crystalline hafnia", "design": {"dopant": "Ca", "codopant": "Zr", "share": 25}, "added_cations_1e14_per_cm2": {"Ca": 5.44, "Zr": 1.81}, "method": "Learned potentials made this structure. NEP89 quenched the two films, and PET-MAD relaxed them, and then, with every mass set to 25 u, melted the middle of the stack at 5000 K, held it at 3200 K for 4.5 ps, cooled it to 1400 K in 9 ps and then to 100 K, and relaxed it. r²SCAN at 500 eV (PAW, Γ point, dipole correction) then relaxed it for up to 12 steps, towards 0.12 eV/Å. Atoms tagged 0 stayed where the potentials put them, and those tagged 2 moved as one body. The undoped stacks' and crystalline oxides' values were calculated beforehand in the DFT code, with the same PAW files. A threshold shift is the vacuum step of a blank, which is the same stack with a layer of HfO₂, less this stack's.", "check_against_measurements": "This method missed its check: for six elements, differences between mean shifts were 0.32 V off, where 0.25 was allowed and predicting no change gives 0.44. That supports a large change's direction, and not its size. The other quantities are unchecked. No measured shift was compared for Ca. No measured shift was compared for Zr.", "limits": "There is no silicon channel, gate metal or fixed charge, and the layer was put at the interface by hand. The potentials have no explicit long-range electrostatics. PET-MAD's energies favour large dipoles more than r²SCAN's do, so it probably exaggerates differences between layers. The slab's free faces can set its gap. The melt's height is fixed by an assumed volume for each oxide, which the added thickness mostly repeats.", "note": "This is one small glass. Its step scatters from glass to glass by 0.6 to 1.2 V, depending on the layer, so only the mean of many is a prediction. A state's shares are as the DFT code divides it among the atoms, and another division would give other shares.", "zero_of_the_shifts": "The blank only adds HfO₂ to HfO₂, which should shift nothing, yet its vacuum step lies 0.26 ± 0.05 V from that of the stack with no layer, for an unknown cause. So the zero of these shifts is unsure by about that much, and those from the blank were mostly more negative than the measured ones.", "threshold_shift_of_all_cells_V": {"mean": -0.646, "standard_error": 0.07, "cells": 127, "mean_from_the_stack_with_no_layer": -0.382}, "r2SCAN": {"vacuum_step_hafnia_less_silica_eV": 0.123, "slab_gap_eV": 3.725, "highest_filled_state_shares": {"O": 0.96, "Si": 0.0, "Hf": 0.04, "Ca": 0.0, "Zr": 0.0}, "lowest_empty_state_shares": {"O": 0.6, "Si": 0.12, "Hf": 0.22, "Ca": 0.07, "Zr": 0.0}, "threshold_shift_V": -1.493, "largest_force_left_eV_per_angstrom": 0.109, "dopants": {"Ca": {"effective_coordination_number": 4.98, "oxygen_bond_angstrom": 2.347, "share_of_its_oxygens_on_Si": 0.39, "share_of_its_oxygens_on_Hf": 0.65}, "Zr": {"effective_coordination_number": 6.63, "oxygen_bond_angstrom": 2.151, "share_of_its_oxygens_on_Si": 0.07, "share_of_its_oxygens_on_Hf": 0.86}}, "Si_O_Si_bridges": 44, "oxygens_on_one_Si": 8, "O_O_bonds": 0}, "structure_from_the_learned_potentials": {"cell_angstrom": [10.5, 10.5, 29.0], "elements": "O O Si O O O O Si Si O O Si O O O Si O O Si Si Si O O Si O O O Si O O Si Si O O O O O Si Si O O O Si Si O O Si O O Si O O O O O O O O O Si O Si Si O O O O Si Si O O Si Hf O O O Hf Hf O O O Hf O Hf O Hf Hf O O Hf Hf O O O O Hf O O O O Hf Hf O Hf Hf O O O O O O O O O Hf Hf Hf Hf O O O O O Hf O O Hf O O O O Hf O O O Hf Hf O O O Hf O O O Ca Ca Ca O Ca Ca O O Zr O Ca O O O Zr O O O", "tags": "100010111010110001101101111100110011101101010001000101011110010100001000112212121111212222222122211212122112112211121222122111111112122211221221111111111111111111", "positions_angstrom": [[9.782, 5.161, 15.628], [0.514, 7.755, 8.266], [7.578, 5.099, 6.304], [5.448, 2.96, 7.659], [10.464, 9.427, 10.644], [6.96, 9.418, 6.087], [9.11, 7.976, 12.342], [9.173, 1.944, 12.977], [2.624, 0.551, 9.692], [1.35, 4.02, 5.72], [9.672, 1.399, 11.527], [0.034, 3.964, 6.704], [1.198, 1.261, 9.928], [3.019, 0.061, 11.192], [3.249, 5.728, 5.95], [6.077, 6.374, 8.558], [7.47, 6.648, 5.731], [9.981, 6.661, 10.137], [10.279, 0.544, 10.297], [3.808, 7.034, 6.714], [6.139, 2.413, 12.219], [7.538, 9.686, 11.04], [5.039, 7.69, 5.886], [8.155, 0.001, 14.902], [4.184, 8.994, 12.888], [5.197, 9.644, 10.291], [6.287, 1.544, 10.816], [5.008, 4.942, 10.938], [6.71, 7.757, 7.991], [0.316, 5.029, 7.896], [6.474, 0.099, 10.077], [4.011, 9.275, 11.31], [4.504, 6.445, 8.088], [2.979, 3.756, 7.791], [5.134, 4.026, 17.851], [6.484, 7.515, 12.662], [9.862, 2.379, 16.093], [4.164, 3.02, 8.616], [10.312, 7.875, 11.205], [7.77, 3.843, 17.788], [4.05, 3.232, 5.468], [1.938, 5.947, 9.712], [5.555, 2.891, 6.052], [7.567, 8.668, 12.358], [9.461, 0.794, 8.898], [3.743, 1.508, 9.024], [9.966, 0.881, 7.369], [5.035, 1.892, 13.244], [0.534, 10.145, 7.056], [2.902, 4.169, 6.2], [2.411, 9.718, 8.796], [5.96, 6.01, 10.139], [6.595, 4.036, 5.54], [5.864, 4.036, 11.969], [0.008, 2.388, 7.092], [9.975, 3.193, 13.615], [1.478, 3.829, 15.122], [3.69, 5.654, 11.655], [3.407, 7.964, 10.597], [0.559, 6.25, 8.907], [9.084, 4.483, 6.139], [10.371, 3.66, 15.192], [1.488, 8.949, 7.71], [4.388, 3.864, 9.933], [8.576, 0.774, 6.559], [6.12, 1.372, 5.877], [6.996, 5.216, 7.84], [7.029, 0.372, 6.813], [2.566, 6.679, 11.018], [2.605, 8.134, 6.824], [6.599, 0.377, 8.438], [6.583, 7.89, 6.367], [5.229, 7.191, 14.33], [2.633, 9.043, 19.751], [6.613, 5.586, 23.524], [1.694, 0.338, 21.718], [1.214, 3.834, 19.495], [2.805, 9.085, 22.0], [10.304, 7.287, 17.656], [9.471, 3.837, 21.52], [5.346, 2.108, 19.441], [6.498, 7.341, 19.431], [2.501, 0.307, 17.778], [6.513, 3.829, 19.426], [4.171, 2.088, 23.489], [6.404, 0.361, 19.414], [0.218, 0.335, 23.106], [4.224, 0.339, 21.524], [9.419, 2.088, 23.48], [2.808, 2.088, 22.009], [8.055, 5.586, 21.997], [9.418, 5.591, 23.476], [6.614, 9.081, 23.525], [10.3, 3.916, 18.054], [1.362, 2.086, 23.532], [5.47, 0.332, 23.109], [4.221, 3.835, 21.525], [7.836, 9.042, 19.859], [2.58, 3.976, 17.98], [6.94, 3.834, 21.718], [1.206, 7.351, 19.337], [5.468, 7.333, 23.103], [5.048, 0.241, 17.742], [5.469, 3.834, 23.11], [8.057, 2.085, 22.002], [7.903, 5.562, 19.819], [0.121, 2.047, 19.614], [1.691, 3.836, 21.719], [2.583, 5.625, 19.938], [2.569, 2.068, 19.822], [9.468, 7.335, 21.513], [6.941, 0.334, 21.715], [0.127, 5.682, 19.652], [4.326, 8.746, 15.66], [3.951, 9.037, 18.097], [0.216, 3.836, 23.108], [2.702, 8.797, 14.377], [2.805, 5.588, 22.003], [1.361, 5.588, 23.526], [9.473, 0.34, 21.518], [7.842, 0.355, 18.058], [4.219, 7.333, 21.519], [6.614, 2.082, 23.529], [9.045, 9.114, 18.174], [2.479, 0.256, 14.565], [7.823, 2.167, 19.865], [1.254, 0.325, 19.387], [7.822, 7.341, 17.874], [5.363, 9.087, 19.585], [0.108, 9.048, 19.544], [3.325, 6.731, 14.3], [0.216, 7.335, 23.1], [5.042, 7.256, 17.955], [1.688, 7.336, 21.708], [4.171, 9.084, 23.475], [8.055, 9.085, 21.995], [3.952, 5.581, 18.462], [7.143, 1.08, 15.449], [6.939, 7.335, 21.707], [1.363, 9.083, 23.525], [9.164, 5.59, 18.199], [9.42, 9.086, 23.47], [4.169, 5.588, 23.48], [10.33, 0.307, 17.854], [6.31, 3.582, 15.881], [2.998, 2.482, 14.154], [1.692, 6.002, 15.868], [9.387, 0.656, 13.993], [9.371, 7.386, 15.101], [5.054, 0.417, 15.181], [2.547, 7.141, 17.785], [4.243, 2.331, 16.028], [9.187, 2.108, 18.148], [7.627, 2.374, 12.888], [0.561, 0.308, 15.77], [6.036, 5.726, 15.161], [8.911, 9.479, 15.945], [5.439, 5.582, 19.834], [3.852, 2.134, 17.984], [0.972, 8.189, 15.055], [7.421, 9.497, 13.795], [1.266, 7.338, 11.876]]}, "structure_after_r2SCAN": {"cell_angstrom": [10.5, 10.5, 29.0], "elements": "O O Si O O O O Si Si O O Si O O O Si O O Si Si Si O O Si O O O Si O O Si Si O O O O O Si Si O O O Si Si O O Si O O Si O O O O O O O O O Si O Si Si O O O O Si Si O O Si Hf O O O Hf Hf O O O Hf O Hf O Hf Hf O O Hf Hf O O O O Hf O O O O Hf Hf O Hf Hf O O O O O O O O O Hf Hf Hf Hf O O O O O Hf O O Hf O O O O Hf O O O Hf Hf O O O Hf O O O Ca Ca Ca O Ca Ca O O Zr O Ca O O O Zr O O O", "tags": "100010111010110001101101111100110011101101010001000101011110010100001000112212121111212222222122211212122112112211121222122111111112122211221221111111111111111111", "positions_angstrom": [[10.354, 5.257, 15.452], [0.514, 7.755, 8.266], [7.578, 5.099, 6.304], [5.448, 2.96, 7.659], [10.576, 9.5, 10.589], [6.96, 9.418, 6.087], [9.339, 8.102, 12.337], [9.398, 2.165, 12.803], [2.653, 0.536, 9.692], [1.35, 4.02, 5.72], [9.744, 1.617, 11.331], [0.034, 3.964, 6.704], [1.259, 1.307, 9.868], [3.059, 0.012, 11.166], [3.249, 5.728, 5.95], [6.077, 6.374, 8.558], [7.47, 6.648, 5.731], [10.029, 6.686, 10.154], [10.343, 0.603, 10.248], [3.808, 7.034, 6.714], [6.393, 2.484, 12.082], [7.756, 9.807, 10.98], [5.039, 7.69, 5.886], [8.63, 0.126, 14.72], [4.375, 8.938, 12.797], [5.356, 9.793, 10.375], [6.626, 1.712, 10.65], [5.031, 4.954, 10.927], [6.71, 7.757, 7.991], [0.316, 5.029, 7.896], [6.642, 0.192, 10.069], [4.13, 9.288, 11.265], [4.504, 6.445, 8.088], [2.979, 3.756, 7.791], [6.049, 4.113, 17.552], [6.744, 7.652, 12.534], [10.481, 2.474, 15.735], [4.164, 3.02, 8.616], [10.463, 7.943, 11.15], [8.692, 3.956, 17.489], [4.05, 3.232, 5.468], [2.001, 6.002, 9.616], [5.555, 2.891, 6.052], [7.814, 8.805, 12.3], [9.461, 0.794, 8.898], [3.743, 1.508, 9.024], [9.966, 0.881, 7.369], [5.362, 1.693, 12.97], [0.534, 10.145, 7.056], [2.902, 4.169, 6.2], [2.411, 9.718, 8.796], [5.992, 6.008, 10.129], [6.595, 4.036, 5.54], [5.892, 4.065, 11.967], [0.008, 2.388, 7.092], [10.24, 3.418, 13.36], [1.975, 3.964, 14.651], [3.717, 5.681, 11.598], [3.595, 7.98, 10.472], [0.559, 6.25, 8.907], [9.084, 4.483, 6.139], [10.892, 3.798, 14.871], [1.488, 8.949, 7.71], [4.423, 3.856, 9.932], [8.576, 0.774, 6.559], [6.12, 1.372, 5.877], [6.996, 5.216, 7.84], [7.029, 0.372, 6.813], [2.678, 6.739, 10.9], [2.605, 8.134, 6.824], [6.599, 0.377, 8.438], [6.583, 7.89, 6.367], [5.919, 7.318, 14.408], [3.579, 9.17, 19.438], [7.632, 5.726, 23.148], [2.713, 0.478, 21.342], [2.178, 3.977, 19.114], [3.824, 9.225, 21.624], [11.238, 7.371, 17.348], [10.49, 3.976, 21.144], [6.321, 2.243, 19.167], [7.458, 7.464, 19.054], [3.512, 0.422, 17.509], [7.443, 3.968, 19.118], [5.19, 2.228, 23.112], [7.36, 0.5, 19.098], [1.237, 0.475, 22.729], [5.243, 0.479, 21.148], [10.438, 2.228, 23.103], [3.827, 2.228, 21.633], [9.074, 5.725, 21.62], [10.437, 5.731, 23.099], [7.633, 9.221, 23.148], [11.272, 4.023, 17.646], [2.381, 2.226, 23.156], [6.488, 0.472, 22.733], [5.24, 3.975, 21.149], [8.824, 9.14, 19.493], [3.473, 4.196, 17.549], [7.959, 3.974, 21.341], [2.147, 7.475, 19.032], [6.487, 7.473, 22.726], [6.004, 0.427, 17.459], [6.488, 3.974, 22.734], [9.076, 2.225, 21.626], [8.853, 5.714, 19.464], [1.098, 2.171, 19.237], [2.71, 3.976, 21.343], [3.566, 5.762, 19.564], [3.546, 2.259, 19.444], [10.487, 7.475, 21.137], [7.96, 0.474, 21.339], [1.088, 5.772, 19.292], [5.087, 8.932, 15.599], [4.896, 9.198, 17.807], [1.235, 3.976, 22.732], [3.308, 8.84, 14.488], [3.824, 5.728, 21.626], [2.38, 5.728, 23.15], [10.492, 0.48, 21.141], [8.808, 0.484, 17.752], [5.238, 7.473, 21.142], [7.632, 2.222, 23.152], [9.996, 9.234, 17.847], [3.085, 0.307, 14.519], [8.801, 2.309, 19.521], [2.203, 0.447, 19.019], [8.767, 7.462, 17.461], [6.352, 9.213, 19.246], [1.066, 9.193, 19.176], [4.063, 6.754, 14.488], [1.235, 7.475, 22.724], [6.002, 7.4, 17.579], [2.707, 7.476, 21.332], [5.19, 9.224, 23.099], [9.074, 9.225, 21.618], [4.899, 5.737, 18.07], [7.732, 1.28, 15.292], [7.958, 7.475, 21.331], [2.382, 9.223, 23.148], [10.092, 5.674, 17.854], [10.439, 9.226, 23.094], [5.188, 5.728, 23.104], [11.288, 0.42, 17.436], [7.202, 3.703, 15.607], [3.576, 2.553, 14.05], [2.326, 5.961, 15.785], [9.727, 0.803, 13.674], [9.877, 7.425, 14.952], [5.664, 0.546, 14.961], [3.457, 7.324, 17.462], [5.015, 2.522, 15.729], [10.109, 2.229, 17.841], [7.851, 2.63, 12.808], [1.011, 0.404, 15.247], [6.996, 5.922, 15.029], [9.532, 9.609, 15.615], [6.383, 5.733, 19.446], [4.812, 2.259, 17.713], [1.498, 8.245, 14.788], [7.689, 9.638, 13.74], [1.413, 7.408, 11.744]]}, "run_times": ["melt and quench of 2 cells with the learned potential PET-MAD, 64 runs (162 atoms): 1,955 to 5,903 s each on 4 vCPUs (AMD EPYC, Intel Xeon).", "r²SCAN relaxation, 127 runs (162 atoms): 81 to 926 s each on 16 vCPUs (AMD EPYC, Intel Xeon).", "HSE06 single point, 4 runs (162 atoms): 489 to 983 s each on 16 vCPUs (AMD EPYC, Intel Xeon)."]}